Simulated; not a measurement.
{"formula": "Fe3Si2O8", "space_group": "P2_1/c", "property": "magnetic ordering temperature, exchange couplings and magnons", "method": {"name": "r²SCAN+U (U = 2.5 eV on Fe) fit to collinear orders' energies, with a classical Monte Carlo", "program": "The DFT code and UppASD 6.0.2", "known_error": "On oxides and fluorides with a U it was mostly too low, and came within a quarter of the measured ordering temperature for 7 of 9 in our first test but only 1 of 11 in a second, where it gave 0.1 to 2 times the measured one, and it was far too high for a ferromagnetic iodide."}, "notes": ["These values belong to the calculated collinear order, which may well not be the real one, and another order would have others.", "The couplings are from the energies of collinear orders, with the relaxed crystal held. 23 runs were made, in cells of up to 52 atoms. The k-meshes have 16 to 36 points.", "The Curie–Weiss temperature is much rougher than an ordering temperature, and can have the wrong sign where couplings compete.", "A coupling's neighbours are the number of such pairs that an atom of its first site has, on average.", "With a U the couplings and magnons may still be too strong. Classical spins order too low, which can hide that in the temperature.", "An element's sites are numbered as they come in the structure.", "The remaining notes are on the crystal's structure and ground state.", "In our tests on oxides, the gap in r²SCAN with a U missed measured ones by 0.5 eV on average, and was about as often too wide as too narrow.", "r²SCAN+U can choose the wrong magnetic order, or give one to a crystal that really has none."], "caution": "Some of these results are doubtful; see the notes after them.", "structure": {"cell": {"a": 5.808, "b": 4.834, "c": 10.199, "beta": 91.19}, "sites": [["Fe", "2a", 0, 0, 0], ["Fe", "4e", 0.2599, 0.0015, 0.7267], ["Si", "4e", 0.249, 0.5561, 0.9035], ["O", "4e", 0.0296, 0.7216, 0.8296], ["O", "4e", 0.2357, 0.2241, 0.8938], ["O", "4e", 0.2408, 0.6695, 0.0531], ["O", "4e", 0.4556, 0.695, 0.8183]], "relaxed_in": "r²SCAN+U (U = 2.5 eV on Fe)", "starting_structure": "a calculated one from the Materials Project"}, "values": {"neel_temperature_K": 128, "mean_field_temperature_K": 280, "curie_weiss_temperature_K": -347, "model_keeps_the_order": null, "magnon_bandwidth_meV": null, "mean_spins_with_what_they_induce_μB": {"Fe1": 4.0, "Fe2": 5.0}, "chief_couplings": [{"pair": "Fe1–Fe2", "distance_Å": 3.2, "neighbours": 2, "spins": "parallel", "J_meV": -3.8}, {"pair": "Fe1–Fe2", "distance_Å": 3.65, "neighbours": 2, "spins": "opposed", "J_meV": -10.4}, {"pair": "Fe1–Fe2", "distance_Å": 3.65, "neighbours": 2, "spins": "opposed", "J_meV": -5.1}, {"pair": "Fe1–Fe2", "distance_Å": 5.07, "neighbours": 2, "spins": "parallel", "J_meV": -1.9}, {"pair": "Fe2–Fe2", "distance_Å": 3.71, "neighbours": 2, "spins": "opposed", "J_meV": -24.5}, {"pair": "Fe2–Fe2", "distance_Å": 3.9, "neighbours": 2, "spins": "opposed", "J_meV": -12.9}, {"pair": "Fe2–Fe2", "distance_Å": 4.83, "neighbours": 2, "spins": "parallel", "J_meV": -3.0}, {"pair": "Fe2–Fe2", "distance_Å": 5.45, "neighbours": 1, "spins": "parallel", "J_meV": -3.8}]}, "measured": ["Measured: Néel temperature 160 K (laihunite, M2 sheets; M1 iron orders only below 80 K)."], "ground_state": {"method": "r²SCAN+U", "program": "dft", "energy_above_hull_meV_per_atom": 44, "magnetic_order": "antiferromagnetic"}, "notes_on_the_results": {"notes": ["They are fitted to E = −Σ J e·e over pairs of unit vectors, so a positive J favours parallel spins. There are 16 couplings, out to 5.8 Å, which take in those of longer bonds. Of the couplings, 8 are too small to tell from none, and taken as none. The fit misses the energies by 1.7 meV per spin, where those energies span 73 meV per spin. With only 7 of the couplings it misses by 2.4, so the others may be standing in for something else, and the results are rough.", "All of one atom's couplings add up to: Fe1 +19.7, Fe2 +74.8 meV. In such a sum each counts as positive where it favours this order. In the model, parallel spins lie 71 meV per spin above this order, with the structure held.", "Cooled in UppASD, the model ends in a spiral or canted state, 0.21 meV per spin below this order. That gain is 0.7% of the cooled state's energy. In that state the Fe1–Fe2 pairs at 3.65 Å that are opposed in this order have a mean cosine of −0.83, and the Fe2–Fe2 pairs at 5.45 Å that are parallel in this order have a mean cosine of −0.02. The gain is under twice what the fit misses its own energies by, so it doesn't show which state is really lower.", "In a classical Monte Carlo (UppASD) the cooled state orders at 128 K, against 280 K in mean field. That state isn't the collinear order that was calculated, but is nearly level with it and has no net moment either, so its temperatures are taken for the crystal's.", "With the same couplings, quantum spins that all had one S would have mean-field and Curie–Weiss temperatures (S + 1)/S times as large as these classical ones. But the model's moments differ in size, and if the real spins do too, no such factor holds."]}, "run_times": {"this_property": ["r²SCAN+U single point, 23 runs (spin-polarised): from 8 s (26 atoms, 36 k-points) to 48 s (52 atoms, 18 k-points) on 16 vCPUs (AMD EPYC), summing to 8.9 min.", "UppASD, classical Heisenberg Monte Carlo temperature scan with the model's ground state (6 spins and 30 couplings per cell, supercells of some thousands of spins): 70 s on 16 vCPUs (AMD EPYC).", "Together these used 2.7 vCPU-hours."]}}